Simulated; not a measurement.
{"case": "P in place of Si at the interface of NiSi(001) on Si(001)", "method": "The results below are calculated by density functional theory, and not measured. Each follows the name of its functional. The learned potential PET-MAD relaxed 307 starting structures. From its lowest and displacements of the best, r²SCAN in our DFT code (PAW, 500 eV, Gaussian smearing of 0.1 eV) relaxed 29 to 0.02 eV/Å on a shifted 3×2 k-mesh, and gave the listed sites' values on 5×4. The slab has a dipole correction. Its two ends are held, at the distance that PET-MAD's relaxation or else the clean cell gave, unless r²SCAN's stress across it was over 0.3 GPa and so reset that. HSE06, also in our DFT code, ran on the whole cell at r²SCAN's structures. Its value is its difference from r²SCAN on 3×2, added to r²SCAN's. Taking that on 2×2 instead moves the energies and shifts that are given by up to 0.01 eV. For 5 of HSE06's sites our DFT code warned that a state with a gap or unpaired electrons might lie lower, which wasn't pursued. Band edges are the bulk crystal's in the same functional, placed in the cell by the potential at its atoms. For the lower density, only each region's lowest site, and any undistorted rival of a distorted one, were relaxed again by r²SCAN in a wider cell, with spin where they had it and values on 2×3. The meshes leave a change of under about 0.03 eV between the densities unresolved. A site has spin only where a moment is given. Nothing has spin–orbit coupling.", "check_against_measurements": "This method failed its check against measurements: r²SCAN missed 14 segregation and partition energies at silicides and germanides by 0.46 eV (root mean square), against 0.28 eV for guessing zero, though nearly all of those rest on one study each and about half weren't at equilibrium. Its shifts at the lowest site missed 22 measured changes in the effective barrier, mostly at unknown densities of dopant, by 0.26 eV, against 0.29 eV for guessing no change, and had the right sign for only 11 of the 15 that were 0.1 eV or more. No measurement tested the segregation energy from the semiconductor's interior, which site is lowest, the barriers themselves, or any value in HSE06 or at the lower density.", "numerical_checks": "In 24 cases at contacts, r²SCAN single points in VASP came within 0.08 eV of our DFT code's for one segregation energy each and any shift, and a finer k-mesh moved those by up to 0.04 eV. A longer search found no lower site for that energy but for a form of Se in Si that only a dense sheet can take. A slab thinner by a fifth moved four dopants' energies at one contact by up to 0.07 eV from the semiconductor's interior and 0.13 eV from the metal's.", "limits": "This is one ordered interface at 0 K, with one dopant atom in each cell. It has no steps, dislocations, vacancies, clusters or second phases, which can dominate a real sample, and nothing tests whether so much of the dopant would dissolve.", "interface": "Calculated figures here are r²SCAN's, unless another method is named. NiSi (MnP type, space group Pnma, with a = 5.11, b = 3.35 and c = 5.57 Å before straining) is laid with its (001) face on Si(001), and its [2 1 0] direction along the semiconductor's [0 1 0]. The semiconductor has r²SCAN's own lattice, and the contact is strained to fit it, by +1.3% along that direction and +2.7% across it, with a shear strain of 0.5%. That leaves it under a mean tension of 3.5 GPa, which a relaxed film lacks. That stress lowers a dopant's energy inside the contact by about 0.11 eV for each 5 Å³ that it adds, and does the opposite for one that shrinks the crystal. This orientation was picked because it fits a small cell, and needn't be the one in which a real film grows. The Si ends in a plane of 5 Si (a whole one has 6), with 1 bond between those atoms. The next plane has 1 Ni, and the one over it 6 Si. At the interface, 1 Si and 1 Ni lie off the contact's own sites, and are counted with it. The bonds from the semiconductor to the contact, up to 1.2 times the sum of the covalent radii, are 8 Si–Ni of 2.30 to 2.79 Å and 7 Si–Si of 2.32 to 2.61 Å. The slab has 30 Å of the semiconductor under 17 Å of the contact. The contact's far face is held on the strained crystal's sites, and is bare. Hydrogen closes every bond of the semiconductor's far face. The learned potential PET-MAD searched over where each crystal ends and how the two lie, with single atoms of Ni and Si added or removed, and r²SCAN relaxed 10 of its lowest structures. The lowest of those was taken. Short anneals with that potential then found no lower arrangement of the same atoms, and in r²SCAN another is only 0.07 eV higher. The search may have missed a lower structure, and kept only abrupt ones, so any mixing or further reaction of the two crystals is left out. The structure wasn't compared with a measured one.", "definitions": "The segregation energy is that of the cell with P on the lowest site found at the interface, less that with it on the lowest found in one side's interior, both in place of Si. It is negative where the dopant prefers the interface, which reaches from about 3.4 Å under the boundary to 3.7 Å over it. The boundary is the height at which Si, below, meets NiSi. The energies in sites count from that lowest site at the interface. Every cell is neutral and has one dopant, so in an interior too the dopants form a sheet. Its carriers can pass to the other side, 1 to 2 nm away, so that reference isn't a bulk crystal's at a set Fermi level. The shift is the doped cell's barrier for electrons less the clean cell's, from the electrostatic potential at the deep atoms of each side, so that it includes any band bending in the first 1 to 2 nm. The barrier for holes changes by as much the other way. A barrier lies between the Fermi level and a band edge of bulk Si, and is negative where the Fermi level is in that band. P was also tried in place of Ni or as an interstitial, with DFT only where the potential put that near the lowest. Sites that replace different atoms are compared at the chemical potentials that the crystals Si and NiSi set.", "warnings": ["In r²SCAN the fit leaves NiSi under a mean tension of 3.5 GPa, which can move a misfitting dopant's energy there by tenths of an eV from a relaxed film's.", "Some of these results are doubtful; see the notes after them."], "dopant_density_in_1e14_per_cm2": 1.12, "segregation_energy_eV": {"from the interior of Si": {"r2SCAN": -0.9, "HSE06": -0.98}, "from the interior of NiSi": {"r2SCAN": -0.89, "HSE06": -0.96}}, "electron_barrier_shift_eV": {"r2SCAN": -0.14, "HSE06": -0.17}, "lowest_site_at_the_interface": {"relaxed_in": "r2SCAN", "place": "the first atomic layer of Si", "sort": "in place of Si", "height_over_the_boundary_A": -0.5, "neighbours": "4 Si at 2.28 to 2.41 Å", "replaces_atom": 150}, "partition_energy_eV": {"inside NiSi less inside Si": {"r2SCAN": -0.01, "HSE06": -0.01}}, "barriers_eV": {"r2SCAN": {"clean": {"for electrons": 0.67, "for holes": 0.11}, "doped": {"for electrons": 0.53, "for holes": 0.25}}, "HSE06": {"clean": {"for electrons": 0.9, "for holes": 0.25}, "doped": {"for electrons": 0.73, "for holes": 0.42}}}, "at_a_lower_density_in_r2SCAN": {"dopant_density_in_1e14_per_cm2": 0.56, "segregation_energy_eV": {"from the interior of Si": -0.78, "from the interior of NiSi": -0.92}, "electron_barrier_shift_eV": -0.07, "neighbours_at_the_interface": "4 Si at 2.28 to 2.40 Å"}, "sites": [{"relaxed_in": "r2SCAN", "place": "the interior of Si", "sort": "in place of Si", "height_over_the_boundary_A": -13.6, "neighbours": "4 Si at 2.34 Å", "replaces_atom": 65, "counts_as_the_interface": false, "energy_eV": {"r2SCAN": 0.9, "HSE06": 0.98}, "raises_the_upper_ends_levels_against_the_lowers_by_eV": {"r2SCAN": 0.75}}, {"relaxed_in": "r2SCAN", "place": "the seventh atomic layer of Si", "sort": "in place of Si", "height_over_the_boundary_A": -8.2, "neighbours": "4 Si at 2.34 Å", "replaces_atom": 105, "counts_as_the_interface": false, "energy_eV": {"r2SCAN": 0.69}, "raises_the_upper_ends_levels_against_the_lowers_by_eV": {"r2SCAN": 0.72}}, {"relaxed_in": "r2SCAN", "place": "the third atomic layer of Si", "sort": "in place of Si", "height_over_the_boundary_A": -2.9, "neighbours": "4 Si at 2.29 to 2.34 Å", "replaces_atom": 130, "counts_as_the_interface": true, "energy_eV": {"r2SCAN": 0.17, "HSE06": 0.14}, "electron_barrier_shift_eV": {"r2SCAN": -0.34, "HSE06": -0.4}}, {"relaxed_in": "r2SCAN", "place": "the second atomic layer of Si", "sort": "in place of Si", "height_over_the_boundary_A": -1.5, "neighbours": "4 Si at 2.29 to 2.34 Å", "replaces_atom": 131, "counts_as_the_interface": true, "energy_eV": {"r2SCAN": 0.02, "HSE06": -0.02}, "electron_barrier_shift_eV": {"r2SCAN": -0.23, "HSE06": -0.28}}, {"relaxed_in": "r2SCAN", "place": "the second atomic layer of Si", "sort": "in place of Si", "height_over_the_boundary_A": -1.5, "neighbours": "4 Si at 2.31 to 2.35 Å", "replaces_atom": 137, "counts_as_the_interface": true, "energy_eV": {"r2SCAN": 0.13}, "electron_barrier_shift_eV": {"r2SCAN": -0.17}}, {"relaxed_in": "r2SCAN", "place": "the first atomic layer of Si", "sort": "in place of Si", "height_over_the_boundary_A": -0.5, "neighbours": "4 Si at 2.28 to 2.41 Å", "replaces_atom": 150, "counts_as_the_interface": true, "energy_eV": {"r2SCAN": 0.0, "HSE06": 0.0}, "electron_barrier_shift_eV": {"r2SCAN": -0.14, "HSE06": -0.17}}, {"relaxed_in": "r2SCAN", "place": "the first atomic layer of Si", "sort": "in place of Si", "height_over_the_boundary_A": -0.3, "neighbours": "1 Ni at 2.25 Å and 3 Si at 2.30 to 2.37 Å", "replaces_atom": 144, "counts_as_the_interface": true, "energy_eV": {"r2SCAN": 0.08}, "electron_barrier_shift_eV": {"r2SCAN": -0.08}}, {"relaxed_in": "r2SCAN", "place": "the interior of NiSi", "sort": "in place of Si", "height_over_the_boundary_A": 8.6, "neighbours": "6 Ni at 2.20 to 2.43 Å", "replaces_atom": 227, "counts_as_the_interface": false, "energy_eV": {"r2SCAN": 0.89, "HSE06": 0.96}}], "change_in_an_electrons_potential_energy": {"about": "In r²SCAN, with the dopant on that lowest site: the median over the other atoms in slices of 4 Å, against the deep atoms of Si.", "height_over_the_boundary_A": [-29, -26, -22, -18, -14, -10, -5, -2, 2, 6, 10, 14, 16], "eV": [0.0, 0.0, 0.0, 0.0, 0.0, 0.0, -0.01, -0.01, 0.12, 0.14, 0.14, 0.14, 0.14]}, "structures": {"about": "Cartesian positions in Å, both relaxed in r²SCAN. The doped one has the lowest site at the interface, and began from PET-MAD's relaxed structure. Atoms count from 1.", "cell": [[3.8496, 7.6993, 0.0], [-7.6993, 7.6993, 0.0], [0.0, 0.0, 60.9708]], "boundary_z": 37.75, "held_atoms": [1, 2, 9, 10, 17, 18, 25, 26, 33, 34, 41, 42, 49, 50, 51, 52, 53, 54, 55, 56, 57, 58, 59, 60, 204, 205, 206, 207, 220, 221, 222, 223, 236, 237, 238, 239, 252, 253, 254, 255, 268, 269, 270, 271], "clean": ["Si 3.535 7.681 7.873", "Si 0.033 1.907 9.158", "Si -5.745 5.756 10.518", "Si -5.783 7.681 11.877", "Si -0.008 11.530 13.237", "Si -3.854 5.755 14.597", "Si 1.920 9.605 15.958", "Si -1.929 3.830 17.319", "Si -0.315 3.832 7.873", "Si 0.033 5.756 9.159", "Si -5.746 9.605 10.518", "Si 1.917 3.831 11.877", "Si -3.858 7.680 13.237", "Si -3.854 9.605 14.598", "Si -1.929 5.755 15.958", "Si -1.929 7.679 17.318", "Si -0.315 7.681 7.873", "Si 0.033 9.606 9.159", "Si 1.954 5.756 10.518", "Si 1.917 7.681 11.877", "Si -3.858 11.530 13.237", "Si -3.854 13.454 14.597", "Si -1.929 9.605 15.958", "Si -1.929 11.529 17.319", "Si -0.315 11.531 7.873", "Si -3.817 5.756 9.159", "Si -1.896 1.906 10.518", "Si -1.933 3.831 11.877", "Si 3.842 7.680 13.237", "Si -0.005 1.906 14.597", "Si -1.930 13.454 15.958", "Si -5.779 7.679 17.318", "Si -4.165 7.681 7.873", "Si -3.817 9.606 9.159", "Si -1.896 5.756 10.518", "Si -1.933 7.681 11.877", "Si -0.008 3.831 13.237", "Si -0.005 5.755 14.597", "Si -5.779 9.605 15.958", "Si -5.779 11.529 17.319", "Si -4.164 11.531 7.873", "Si -3.816 13.456 9.159", "Si -1.896 9.605 10.518", "Si -1.933 11.530 11.877", "Si -0.008 7.680 13.237", "Si -0.005 9.605 14.598", "Si 1.920 5.755 15.958", "Si 1.920 7.679 17.318", "H 2.062 7.680 7.670", "H -7.448 7.681 6.500", "H 0.252 3.832 6.500", "H -1.788 3.831 7.670", "H -1.788 7.683 7.670", "H 0.252 7.680 6.501", "H -1.788 11.531 7.670", "H -3.599 3.832 6.500", "H -5.638 7.681 7.670", "H -3.597 7.682 6.500", "H -5.637 11.531 7.671", "H -3.597 11.531 6.501", "Si -3.854 15.378 18.679", "Si -0.004 1.904 20.039", "Si -1.928 13.454 21.402", "Si -5.778 7.680 22.763", "Si -0.003 11.527 24.118", "Si -3.856 5.751 25.477", "Si 1.924 9.603 26.849", "Si -1.931 3.830 28.212", "Si -3.853 15.369 29.562", "Si -0.005 3.830 18.680", "Si -0.004 5.755 20.040", "Si -5.779 9.603 21.399", "Si -5.778 11.527 22.759", "Si -3.853 7.681 24.125", "Si -3.852 9.607 25.487", "Si -1.932 5.746 26.836", "Si -1.925 7.673 28.185", "Si -0.009 3.836 29.577", "Si -0.004 7.679 18.678", "Si -0.004 9.603 20.039", "Si 1.921 5.755 21.402", "Si 1.921 7.679 22.764", "Si -3.852 11.526 24.119", "Si -3.852 13.449 25.479", "Si -1.923 9.611 26.846", "Si -1.925 11.536 28.213", "Si -0.003 7.657 29.543", "Si -0.004 11.529 18.680", "Si -3.854 5.755 20.040", "Si 1.921 9.602 21.400", "Si -1.928 3.829 22.758", "Si -3.853 15.379 24.125", "Si -0.003 1.907 25.485", "Si -1.929 13.452 26.841", "Si -5.780 7.679 28.197", "Si -0.003 11.531 29.582", "Si -3.854 7.679 18.678", "Si -3.854 9.603 20.039", "Si -1.929 5.756 21.401", "Si -1.928 7.680 22.763", "Si -0.004 3.827 24.118", "Si -0.004 5.748 25.481", "Si -5.779 9.610 26.848", "Si -5.777 11.531 28.218", "Si -3.848 7.685 29.541", "Si -3.854 11.529 18.680", "Si -3.853 13.454 20.041", "Si -1.929 9.602 21.399", "Si -1.928 11.526 22.758", "Si -0.003 7.679 24.126", "Si 0.000 9.606 25.484", "Si 1.923 5.744 26.839", "Si 1.926 7.666 28.195", "Si -3.847 11.535 29.580", "Si -0.022 1.896 30.914", "Si -5.741 5.768 32.292", "Si -5.772 7.706 33.649", "Si 0.009 11.466 35.071", "Si -4.063 5.712 36.398", "Si -1.727 1.905 37.974", "Si -0.002 5.762 30.946", "Si -5.784 9.593 32.247", "Si -5.773 11.502 33.606", "Si -3.907 7.696 35.088", "Si -3.691 9.689 36.354", "Si -2.002 5.783 37.556", "Si -0.018 9.568 30.900", "Si 1.926 5.772 32.310", "Si 1.911 7.706 33.685", "Si -3.771 11.503 34.866", "Si -3.848 13.397 36.214", "Si -2.267 7.785 38.707", "Si -3.834 5.784 30.920", "Si 1.890 9.587 32.263", "Si -1.997 3.822 33.589", "Si 0.010 0.012 35.015", "Si 0.012 1.956 36.363", "Si -2.168 13.195 37.837", "Si -3.844 9.594 30.916", "Si -1.930 5.791 32.313", "Si -1.928 7.685 33.750", "Si -0.072 3.782 34.877", "Si -0.032 5.691 36.228", "Si -5.747 10.341 37.471", "Si -3.840 13.460 30.950", "Si -1.921 9.555 32.285", "Si -1.840 11.497 33.589", "Si 0.027 7.764 35.120", "Si 0.037 9.645 36.636", "Si 1.928 5.040 37.331", "Ni -5.861 9.662 39.691", "Ni 0.779 4.334 40.373", "Si -3.802 9.717 38.960", "Si -4.628 11.447 40.749", "Ni -2.969 8.458 42.410", "Ni -4.143 10.689 43.003", "Si -5.232 9.022 41.822", "Si 1.263 3.597 43.589", "Ni -0.466 6.515 39.768", "Ni -1.244 9.086 40.318", "Si 1.891 6.129 39.381", "Si 0.825 8.195 40.809", "Ni 2.346 5.218 42.394", "Ni 1.210 7.523 43.044", "Si 0.089 5.824 41.917", "Si -1.030 8.241 43.635", "Ni -2.566 11.567 39.612", "Ni -3.786 13.638 40.447", "Si -0.415 10.983 39.132", "Si -5.179 5.426 40.746", "Ni 0.052 9.830 42.382", "Ni -1.050 12.223 43.012", "Si -2.165 10.650 41.739", "Si -3.324 12.884 43.521", "Ni 2.879 8.185 39.696", "Ni -2.376 2.676 40.278", "Si -6.408 7.429 39.241", "Si -0.033 2.162 40.918", "Ni -6.016 6.835 42.350", "Ni 0.485 1.402 43.096", "Si 3.219 7.462 41.904", "Si -1.842 2.031 43.618", "Ni -3.042 5.229 39.689", "Ni -4.279 7.652 40.189", "Si -1.078 4.114 39.054", "Si -2.252 6.872 41.066", "Ni -0.762 3.649 42.432", "Ni -1.870 5.993 43.142", "Si -2.930 4.332 41.829", "Si -4.090 6.748 43.606", "Ni -1.899 9.864 37.856", "Ni -5.660 9.812 45.120", "Ni 0.883 4.401 45.786", "Si -3.396 9.184 44.576", "Si -4.540 11.441 46.317", "Ni -2.997 8.345 47.832", "Ni -5.662 9.812 50.557", "Ni 0.883 4.413 51.214", "Ni -4.153 10.652 48.504", "Si -3.394 9.131 50.017", "Si -5.266 9.025 47.302", "Si 1.271 3.621 49.037", "Si -4.553 11.446 51.802", "Ni -3.007 8.348 53.259", "Ni -4.162 10.658 53.937", "Si -5.272 9.029 52.725", "Si 1.272 3.640 54.471", "Ni -0.269 6.713 45.117", "Ni -1.424 9.052 45.796", "Si 1.985 6.023 44.569", "Si 0.834 8.346 46.332", "Ni 2.389 5.254 47.828", "Ni -0.272 6.728 50.559", "Ni -1.425 9.032 51.223", "Ni 1.233 7.555 48.509", "Si 1.997 6.041 50.020", "Si 0.123 5.926 47.297", "Si -1.034 8.247 49.049", "Si 0.834 8.366 51.802", "Ni 2.382 5.269 53.259", "Ni 1.227 7.579 53.937", "Si 0.117 5.949 52.725", "Si -1.038 8.259 54.471", "Ni -2.580 11.380 45.085", "Ni -3.731 13.657 45.746", "Si -0.329 10.685 44.543", "Si -1.472 12.988 46.323", "Ni 0.073 9.875 47.836", "Ni -2.580 11.353 50.559", "Ni -3.732 13.654 51.218", "Ni -1.078 12.191 48.509", "Si -0.315 10.665 50.019", "Si -2.190 10.575 47.287", "Si -3.342 12.871 49.044", "Si -1.473 12.986 51.803", "Ni 0.073 9.888 53.259", "Ni -1.082 12.198 53.937", "Si -2.192 10.569 52.725", "Si -3.347 12.879 54.471", "Ni 2.803 8.238 45.111", "Ni -2.222 2.855 45.793", "Si -6.454 7.588 44.573", "Si 0.059 2.181 46.320", "Ni -6.080 6.805 47.826", "Ni 2.806 8.269 50.560", "Ni -2.194 2.874 51.222", "Ni 0.459 1.401 48.505", "Si -6.474 7.587 50.016", "Si 3.204 7.461 47.295", "Si -1.810 2.081 49.048", "Si 0.065 2.207 51.802", "Ni -6.087 6.809 53.259", "Ni 0.458 1.419 53.937", "Si 3.197 7.489 52.725", "Si -1.807 2.100 54.471", "Ni -3.364 5.193 45.120", "Ni -4.494 7.520 45.782", "Si -1.099 4.472 44.618", "Si -2.240 6.822 46.326", "Ni -0.705 3.707 47.825", "Ni -3.352 5.193 50.558", "Ni -4.503 7.495 51.216", "Ni -1.845 6.022 48.505", "Si -1.086 4.501 50.016", "Si -2.967 4.398 47.293", "Si -4.109 6.712 49.042", "Si -2.245 6.828 51.801", "Ni -0.697 3.729 53.259", "Ni -1.852 6.039 53.937", "Si -2.962 4.410 52.725", "Si -4.117 6.719 54.471"], "doped": ["Si 3.535 7.681 7.886", "Si 0.033 1.907 9.172", "Si -5.745 5.756 10.531", "Si -5.780 7.681 11.890", "Si -0.005 11.531 13.249", "Si -3.850 5.756 14.610", "Si 1.925 9.606 15.970", "Si -1.923 3.831 17.331", "Si -0.315 3.832 7.886", "Si 0.033 5.756 9.172", "Si -5.745 9.606 10.531", "Si 1.919 3.832 11.889", "Si -3.855 7.681 13.250", "Si -3.850 9.606 14.610", "Si -1.925 5.756 15.970", "Si -1.923 7.681 17.330", "Si -0.315 7.681 7.887", "Si 0.033 9.606 9.172", "Si 1.954 5.756 10.530", "Si 1.919 7.681 11.890", "Si -3.855 11.531 13.249", "Si -3.850 13.455 14.610", "Si -1.925 9.606 15.970", "Si -1.923 11.531 17.331", "Si -0.315 11.531 7.887", "Si -3.817 5.756 9.172", "Si -1.896 1.907 10.531", "Si -1.931 3.831 11.890", "Si 3.844 7.681 13.250", "Si -0.001 1.907 14.610", "Si -1.925 13.455 15.970", "Si -5.773 7.681 17.330", "Si -4.165 7.681 7.886", "Si -3.817 9.606 9.172", "Si -1.896 5.756 10.531", "Si -1.931 7.681 11.890", "Si -0.005 3.831 13.249", "Si -0.001 5.756 14.610", "Si -5.775 9.606 15.970", "Si -5.773 11.531 17.331", "Si -4.164 11.531 7.887", "Si -3.816 13.456 9.172", "Si -1.896 9.606 10.531", "Si -1.931 11.531 11.890", "Si -0.005 7.681 13.250", "Si -0.001 9.606 14.610", "Si 1.925 5.756 15.970", "Si 1.926 7.681 17.330", "H 2.062 7.680 7.683", "H -7.448 7.681 6.513", "H 0.252 3.832 6.513", "H -1.788 3.831 7.683", "H -1.788 7.683 7.684", "H 0.252 7.680 6.514", "H -1.788 11.531 7.684", "H -3.599 3.832 6.514", "H -5.638 7.681 7.684", "H -3.597 7.682 6.514", "H -5.637 11.531 7.684", "H -3.597 11.531 6.514", "Si -3.848 15.380 18.690", "Si 0.004 1.906 20.051", "Si -1.920 13.456 21.413", "Si -5.768 7.682 22.775", "Si 0.007 11.529 24.129", "Si -3.845 5.753 25.489", "Si 1.936 9.607 26.859", "Si -1.919 3.832 28.224", "Si -3.839 15.373 29.568", "Si 0.002 3.831 18.692", "Si 0.004 5.757 20.052", "Si -5.770 9.605 21.411", "Si -5.768 11.530 22.770", "Si -3.843 7.683 24.137", "Si -3.840 9.610 25.497", "Si -1.920 5.748 26.847", "Si -1.912 7.677 28.194", "Si 0.006 3.840 29.588", "Si 0.002 7.681 18.690", "Si 0.004 9.605 20.051", "Si 1.929 5.757 21.413", "Si 1.931 7.681 22.775", "Si -3.842 11.529 24.129", "Si -3.841 13.451 25.491", "Si -1.912 9.615 26.855", "Si -1.913 11.538 28.226", "Si 0.010 7.664 29.553", "Si 0.002 11.531 18.692", "Si -3.846 5.757 20.052", "Si 1.929 9.604 21.411", "Si -1.919 3.831 22.769", "Si -3.843 15.381 24.136", "Si 0.008 1.910 25.495", "Si -1.917 13.454 26.853", "Si -5.767 7.684 28.206", "Si 0.010 11.535 29.594", "Si -3.848 7.680 18.690", "Si -3.846 9.604 20.051", "Si -1.920 5.758 21.412", "Si -1.919 7.681 22.776", "Si 0.006 3.830 24.128", "Si 0.008 5.750 25.492", "Si -5.767 9.614 26.857", "Si -5.762 11.533 28.231", "Si -3.833 7.688 29.549", "Si -3.847 11.531 18.692", "Si -3.846 13.456 20.052", "Si -1.920 9.604 21.411", "Si -1.918 11.529 22.769", "Si 0.007 7.681 24.138", "Si 0.011 9.609 25.495", "Si 1.935 5.747 26.851", "Si 1.938 7.670 28.205", "Si -3.833 11.533 29.596", "Si -0.006 1.899 30.921", "Si -5.726 5.771 32.300", "Si -5.758 7.695 33.674", "Si 0.024 11.474 35.088", "Si -4.035 5.717 36.424", "Si -1.719 1.913 37.978", "Si 0.009 5.769 30.954", "Si -5.772 9.580 32.259", "Si -5.754 11.503 33.592", "Si -3.893 7.704 35.114", "Si -3.674 9.710 36.373", "Si -1.945 5.775 37.574", "Si -0.005 9.573 30.914", "Si 1.943 5.780 32.310", "Si 1.930 7.716 33.685", "Si -3.762 11.495 34.858", "Si -3.842 13.379 36.220", "Si -2.251 7.777 38.708", "Si -3.820 5.790 30.928", "Si 1.908 9.599 32.270", "Si -1.989 3.836 33.599", "Si 0.013 0.018 35.035", "Si 0.011 1.978 36.370", "Si -2.171 13.225 37.876", "Si -3.826 9.588 30.935", "Si -1.918 5.801 32.323", "Si -1.911 7.681 33.778", "Si -0.046 3.775 34.859", "Si 0.011 5.678 36.206", "Si -5.734 10.346 37.479", "Si -3.823 13.465 30.955", "Si -1.903 9.554 32.309", "Si -1.819 11.507 33.600", "Si 0.065 7.774 35.135", "Si 0.049 9.655 36.651", "P 1.946 5.047 37.294", "Ni -5.838 9.699 39.672", "Ni 0.782 4.325 40.392", "Si -3.755 9.716 39.018", "Si -4.626 11.473 40.748", "Ni -2.968 8.458 42.408", "Ni -4.148 10.686 43.002", "Si -5.237 9.027 41.814", "Si 1.256 3.595 43.586", "Ni -0.454 6.489 39.753", "Ni -1.263 9.099 40.317", "Si 1.874 6.072 39.335", "Si 0.797 8.198 40.826", "Ni 2.349 5.217 42.407", "Ni 1.208 7.521 43.048", "Si 0.084 5.820 41.927", "Si -1.033 8.239 43.639", "Ni -2.555 11.585 39.611", "Ni -3.803 13.646 40.409", "Si -0.407 10.991 39.136", "Si -5.172 5.436 40.746", "Ni 0.041 9.831 42.384", "Ni -1.053 12.225 43.013", "Si -2.173 10.659 41.744", "Si -3.327 12.885 43.526", "Ni 2.828 8.153 39.680", "Ni -2.375 2.671 40.291", "Si -6.423 7.474 39.238", "Si -0.038 2.137 40.900", "Ni -6.026 6.834 42.338", "Ni 0.480 1.394 43.083", "Si 3.211 7.452 41.891", "Si -1.845 2.028 43.613", "Ni -3.031 5.234 39.690", "Ni -4.275 7.666 40.190", "Si -1.067 4.095 39.071", "Si -2.240 6.868 41.067", "Ni -0.764 3.638 42.422", "Ni -1.877 5.995 43.147", "Si -2.931 4.331 41.830", "Si -4.098 6.749 43.603", "Ni -1.888 9.862 37.861", "Ni -5.667 9.809 45.116", "Ni 0.877 4.398 45.788", "Si -3.399 9.185 44.575", "Si -4.545 11.440 46.315", "Ni -3.000 8.345 47.831", "Ni -5.664 9.812 50.558", "Ni 0.882 4.412 51.214", "Ni -4.156 10.651 48.502", "Si -3.395 9.131 50.017", "Si -5.270 9.024 47.300", "Si 1.269 3.620 49.037", "Si -4.554 11.445 51.802", "Ni -3.007 8.349 53.259", "Ni -4.162 10.658 53.937", "Si -5.272 9.029 52.725", "Si 1.272 3.640 54.471", "Ni -0.271 6.711 45.118", "Ni -1.428 9.050 45.798", "Si 1.983 6.021 44.575", "Si 0.832 8.344 46.331", "Ni 2.388 5.253 47.829", "Ni -0.274 6.727 50.558", "Ni -1.425 9.033 51.222", "Ni 1.231 7.554 48.508", "Si 1.996 6.040 50.020", "Si 0.120 5.924 47.298", "Si -1.036 8.245 49.048", "Si 0.833 8.364 51.802", "Ni 2.382 5.269 53.259", "Ni 1.227 7.579 53.937", "Si 0.117 5.949 52.725", "Si -1.038 8.259 54.471", "Ni -2.583 11.378 45.086", "Ni -3.731 13.657 45.750", "Si -0.333 10.686 44.545", "Si -1.474 12.988 46.322", "Ni 0.071 9.874 47.835", "Ni -2.581 11.353 50.557", "Ni -3.733 13.653 51.219", "Ni -1.079 12.190 48.508", "Si -0.316 10.666 50.018", "Si -2.193 10.576 47.287", "Si -3.343 12.871 49.044", "Si -1.474 12.986 51.804", "Ni 0.073 9.888 53.259", "Ni -1.082 12.198 53.937", "Si -2.192 10.569 52.725", "Si -3.347 12.879 54.471", "Ni 2.802 8.239 45.111", "Ni -2.225 2.853 45.790", "Si -6.459 7.587 44.569", "Si 0.056 2.180 46.323", "Ni -6.081 6.805 47.826", "Ni 2.805 8.268 50.560", "Ni -2.194 2.873 51.223", "Ni 0.458 1.401 48.507", "Si -6.475 7.586 50.017", "Si 3.202 7.461 47.295", "Si -1.812 2.079 49.049", "Si 0.065 2.206 51.802", "Ni -6.087 6.809 53.259", "Ni 0.458 1.419 53.937", "Si 3.197 7.489 52.725", "Si -1.807 2.100 54.471", "Ni -3.367 5.193 45.118", "Ni -4.497 7.521 45.779", "Si -1.101 4.467 44.610", "Si -2.243 6.821 46.325", "Ni -0.709 3.705 47.827", "Ni -3.354 5.193 50.559", "Ni -4.504 7.495 51.216", "Ni -1.849 6.021 48.505", "Si -1.089 4.501 50.016", "Si -2.970 4.397 47.291", "Si -4.110 6.711 49.043", "Si -2.246 6.827 51.801", "Ni -0.697 3.729 53.259", "Ni -1.852 6.039 53.937", "Si -2.962 4.410 52.725", "Si -4.117 6.719 54.471"]}, "notes_on_the_results": {"warnings": ["In r²SCAN a site about halfway to the interior of Si differs from the like site there by −0.21 eV, so that reference depends on its depth or its neighbours."]}, "run_times": ["r²SCAN relaxation in our DFT code, 30 runs (271 to 272 atoms): 370 to 1,134 s each on 16 vCPUs (AMD EPYC).", "search of the dopant's sites with the learned potential PET-MAD (271 atoms): 1,298 s on 16 vCPUs (Intel Xeon).", "r²SCAN single point in our DFT code, 14 runs (2 to 271 atoms): 3 to 389 s each on 16 vCPUs (AMD EPYC).", "r²SCAN single point in our DFT code, 15 runs (271 to 542 atoms): 343 to 936 s each on 32 vCPUs (AMD EPYC).", "HSE06 single point in our DFT code, 6 runs (271 atoms): 750 to 1,128 s each on 60 vCPUs (AMD EPYC, Intel Xeon).", "HSE06 single point in our DFT code, 6 runs (271 atoms): 453 to 516 s each on 32 vCPUs (AMD EPYC).", "r²SCAN relaxation in our DFT code, 4 runs (542 atoms): 796 to 1,792 s each on 60 vCPUs (AMD EPYC, Intel Xeon).", "run in our DFT code that needed a larger machine (542 atoms): 1,049 s on 32 vCPUs (AMD EPYC).", "r²SCAN single point in our DFT code (542 atoms): 1,301 s on 60 vCPUs (AMD EPYC).", "r²SCAN band edges of a bulk crystal in our DFT code, 2 runs (2 atoms): 5 s each on 16 vCPUs (AMD EPYC).", "HSE06 band edges of a bulk crystal in our DFT code (2 atoms): 7 s on 16 vCPUs (AMD EPYC)."]}